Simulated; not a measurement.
{"formula": "Y2MnCrO6", "space_group": "P2_1/c", "property": "band gap and magnetic moments under pressure", "method": {"name": "r²SCAN+U (U = 1.7 eV on Mn and 1 eV on Cr), from cells of slightly less and more volume with the shape and atoms relaxed, at 0 K", "program": "dft", "known_error": "In our tests of r²SCAN on nine mostly stiff crystals without moments, the gap's dE/d ln V was on average 1.0 eV from the measured one and its dE/dP 7 meV per GPa, though a soft crystal's error per GPa can be many times that, and those tests say nothing of a magnet's slopes."}, "notes": ["The remaining notes are on the crystal's structure and ground state.", "In our tests on oxides, the gap in r²SCAN with a U missed measured ones by 0.5 eV on average, and was about as often too wide as too narrow.", "r²SCAN+U can choose the wrong magnetic order, or give one to a crystal that really has none."], "structure": {"cell": {"a": 7.511, "b": 5.257, "c": 5.641, "beta": 90.42}, "sites": [["Y", "4e", 0.2503, 0.0184, 0.4263], ["Mn", "2a", 0, 0, 0], ["Cr", "2b", 0.5, 0, 0], ["O", "4e", 0.0549, 0.203, 0.6792], ["O", "4e", 0.2506, 0.6108, 0.5373], ["O", "4e", 0.4448, 0.193, 0.698]], "relaxed_in": "r²SCAN+U (U = 1.7 eV on Mn and 1 eV on Cr)", "starting_structure": "a calculated one from the Materials Project"}, "values": {"gap_slope_with_pressure_meV_per_GPa": -5.9, "gap_slope_with_log_volume_eV": 1.14, "least_direct_gap_slope_with_log_volume_eV": 1.26, "log_moment_slope_with_log_volume": 0.22, "hydrostatic_bulk_modulus_GPa": 193}, "ground_state": {"method": "r²SCAN+U", "program": "dft", "energy_above_hull_meV_per_atom": 9, "band_gap_eV": 1.33, "magnetic_order": "antiferromagnetic"}, "notes_on_the_results": {"notes": ["With 2% less and more volume (steps of 0.02 in ln V), and the shape and atoms relaxed, in the same magnetic order, the pressure changes by +4.03 and −3.68 GPa, which is a bulk modulus of 193 GPa. Each 1% of volume changes a by 0.32%, b by 0.35% and c by 0.33%, and the angles too.", "The r²SCAN+U gap changes by −24 meV when squeezed and by +22 meV when stretched, so dE/d ln V is 1.14 eV and dE/dP is −5.9 meV per GPa.", "The least direct gap changes by −26 meV when squeezed and by +24 meV when stretched, so its dE/d ln V is 1.26 eV and its dE/dP is −6.5 meV per GPa.", "The integral of the spin density's size, which is 0.72 μB per atom, changes by −0.43% when squeezed and by +0.45% when stretched, so d ln m/d ln V is 0.22."]}, "run_times": {"this_property": ["r²SCAN+U relaxation in a fixed cell, 9 runs (40 atoms, 100 k-points, spin-polarised): from 67 s (1 step) to 3.4 min (2 steps) on 16 vCPUs, summing to 19 min.", "r²SCAN+U single point with band energies, 3 runs (40 atoms, 100 k-points, bands at 57 k-points, spin-polarised): 1.9 to 2.1 min each on 16 vCPUs (AMD EPYC), summing to 5.9 min.", "Together these used 6.8 vCPU-hours."]}}